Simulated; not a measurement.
{"formula": "K2WO4", "space_group": "C2/m", "property": "relaxed structure and ground state", "method": {"name": "LDA", "program": "dft", "in_general": "The crystal is relaxed with density functional theory in a plane-wave PAW code, using LDA, the local density approximation, with spin. DFT starts from a learned potential's guess (PET-MAD or PET-OMat) where that lies near the starting structure, and from the starting structure too where the guess goes far. A few collinear magnetic orders are tried wherever a moment survives, and the relaxation keeps the starting symmetry unless such an order lowers it. All this is at 0 K, for perfectly ordered crystals, without zero-point energy, spin–orbit coupling, a Hubbard U or long-range dispersion forces.", "caveats": ["Its PAW files were made for PBE, and in tests two programs' LDA formation energies typically differed by 0.01 eV per atom, and by 0.02 in oxides."]}, "values": {"volume_Å3_per_atom": 16.84, "density_g_per_cm3": 4.59, "formation_energy_eV_per_atom": -2.419, "band_gap_eV": 4.6, "least_direct_gap_eV": 4.85, "magnetic_order": "none"}, "structure": {"cell": {"a": 12.054, "b": 5.912, "c": 7.326, "beta": 115.43}, "sites": [["K", "4i", 0.0083, 0, 0.235], ["K", "4i", 0.3444, 0, 0.2531], ["W", "4i", 0.3251, 0, 0.7755], ["O", "4i", 0.1651, 0, 0.6138], ["O", "4i", 0.4163, 0, 0.6387], ["O", "8j", 0.1414, 0.2557, 0.0697]], "relaxed_in": "LDA", "starting_structure": "a measured one from the Crystallography Open Database", "before_relaxation": {"space_group": "C2/m", "cell": {"a": 12.39, "b": 6.105, "c": 7.56, "beta": 115.96}, "sites": [["K", "4i", 0.01, 0, 0.235], ["K", "4i", 0.346, 0, 0.259], ["W", "4i", 0.3245, 0, 0.7725], ["O", "4i", 0.164, 0, 0.623], ["O", "4i", 0.416, 0, 0.649], ["O", "8j", 0.141, 0.261, 0.074]]}}, "measured": ["Measured at an unlisted temperature: a = 12.390 Å, b = 6.105 Å, c = 7.560 Å and β = 115.96° (Koster et al., Acta Crystallographica B 25, 1704, 1969; COD 2107025). The relaxed volume is 8.3% smaller. In the measured cell, the relaxed fractional coordinates put every atom within 0.08 Å of its measured place."], "notes_on_the_results": {"notes": ["Relaxed K₂WO₄: space group C2/m, 14 atoms in the primitive cell, 16.84 Å³ per atom, 4.59 g/cm³", "Neighbours: K1 has 8 O at 2.60 to 3.11 Å. K2 has 8 O at 2.57 to 3.13 Å. W has 4 O (2 at 1.77 and 2 at 1.78 Å) [WO₄ tetrahedron]. O1 has 1 W at 1.78 Å and 4 K (1 at 2.60, 1 at 2.75 and 2 at 3.13 Å). O2 has 1 W at 1.78 Å and 4 K (1 at 2.57, 1 at 2.64 and 2 at 3.11 Å). O3 has 1 W at 1.77 Å and 4 K at 2.66 to 2.84 Å. The shortest K–K distance is 3.36 Å and K–W 3.41 Å.", "Formation energy: −2.419 eV per atom, from bcc K (space group Im-3m), bcc W (space group Im-3m) and O₂ molecules.", "Magnetism: no moments survive from a start with parallel spins.", "Band gap (LDA): 4.60 eV, indirect, from the zone-boundary point k = (1, 0, −0.5) to Γ. The least direct gap is 4.85 eV, at Γ. Here k is in the reciprocal axes of the conventional cell."]}, "run_times": {"this_calculation": ["LDA single point, 2 runs (14 atoms): 8 s (36 k-points, spin-polarised) and 11 s (180 k-points) on 4 vCPUs (AMD EPYC).", "LDA relaxation (14 atoms, 36 k-points, 6 steps): 10 s on 4 vCPUs (AMD EPYC).", "LDA single point with band energies, 3 runs (14 atoms, 48 k-points): from 5 s (bands at 11 k-points) to 12 s (bands at 107 k-points) on 4 vCPUs (AMD EPYC), summing to 23 s.", "Together these used 3.5 vCPU-minutes."]}}